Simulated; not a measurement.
{"formula": "NbRuSb", "space_group": "F-43m", "property": "core-level shift in X-ray photoemission", "of": {"line": "Nb 3d", "reference": "niobium, in space group 229"}, "method": {"name": "r²SCAN without spin–orbit coupling, with a core electron taken out of one atom in a supercell of 24 atoms, and the valence electrons relaxed (ΔSCF). Our own script subtracts the reference crystal's result", "program": "VASP 6.6.1, with our DFT code and pydefect 0.10.1 for a charged supercell's images", "known_error": "In our tests on 31 lines of mostly covalent crystals with a gap and no oxygen or halogen, it missed the measured shifts by 0.3 eV on average, usually too high, and by about 0.9 in diamond, AlN and ZnS, while in ionic oxides most shifts were about 1 eV too high."}, "notes": ["The hole leaves the supercell charged. The screening part includes a correction of +0.13 eV for its periodic images, with the electrons' permittivity of 20.2 that our DFT code gives in r²SCAN.", "Counted from the valence band's top, as the known error's measurements of such crystals are too, a shift tells as much of that top as of the atom's charge. Counted from the Fermi level, as most spectra are, the line would lie higher by up to that top's real distance from the conduction band. The top is r²SCAN's, whose error differs between kinds of state, so a small shift between two crystals with unlike tops may be the functional's.", "If the valence band's top is mainly of the p states of Sb, spin–orbit coupling would raise it, and the shift with it, by tenths of an eV.", "A positive shift is a higher binding energy than the reference's. The initial-state part is from the level's depth in the ground state, and the screening part is positive where the hole is screened less well than in the reference. Satellites, vibrations and surfaces are left out.", "The level's depth is from the crystal's own cell, and the screening part from two runs of the supercell with the same settings, with the hole and without. There the hole's atom is a species of its own, and the others may have softer PAW files.", "The reference was calculated at its measured structure."], "caution": "The crystal's structure or ground state is in some doubt; see the notes after the results.", "values": {"binding_energy_from_the_valence_band_top_eV": 203.51, "binding_energy_shift_eV": 1.21, "initial_state_part_eV": 0.99, "screening_part_eV": 0.22, "counted_from": "the valence band's top", "reference_counted_from": "the Fermi level"}, "structure": {"cell": {"a": 6.162}, "sites": [["Nb", "4a", 0, 0, 0], ["Ru", "4c", 0.25, 0.25, 0.25], ["Sb", "4b", 0.5, 0.5, 0.5]], "relaxed_in": "r²SCAN", "starting_structure": "a calculated one from the Materials Project"}, "ground_state": {"method": "r²SCAN", "program": "our DFT code", "energy_above_hull_meV_per_atom": 0, "magnetic_order": "none"}, "notes_on_the_results": {"notes": ["The remaining notes are on the crystal's structure and ground state.", "Without spin–orbit coupling, a narrow gap in r²SCAN of a compound of Sb, Te, Hg or Tl can be too wide as well as too narrow."]}, "run_times": {"this_property": ["Our DFT code, r²SCAN DFPT permittivity and Born charges with their ground state (3 atoms, 8×8×8 k-mesh, further k-points of its own for the field's response): 17 s on 4 vCPUs (AMD EPYC).", "pydefect, image-charge correction: 2 s on 4 vCPUs (AMD EPYC).", "Its runs, timed or not, include those on its reference."]}}